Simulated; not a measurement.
{"material": "amorphous C₅₆H₂₈Si₁₁O₅ at 1.690 g/cm³", "nominal_atomic_percent": {"C": 56.0, "H": 28.0, "O": 5.0, "Si": 11.0}, "how_its_cells_were_made": "Learned potentials (NEPs) cooled 6 melts of about 121 atoms (starting temperature 4000 K) at 8.8 to 35 K/ps, at the stated density. Of several coolings of each, the amorphous one of lowest energy was annealed by the learned potential PET-MAD. The amorphous ones were 4 from NEP89 and 1 from the NEP fitted to PBEsol. VASP, in r²SCAN+rVV10 without spin, then relaxed each glass's atoms at 0 K. Springs hindered gas molecules from forming while it was hot, and O from bonding to C or H. The density is an input. So fast a quench leaves far more dangling bonds than a real film has, and the composition may really crystallise or unmix.", "remarks": ["Some of these results are doubtful; see the notes after them."], "cell": "Number 1 of 5. One cell's values scatter about the glass's.", "atoms_in_the_cell": {"C": 68, "H": 34, "O": 6, "Si": 13}, "structure": {"method": "A learned potential's quench, last relaxed in r²SCAN+rVV10 by our DFT code.", "cubic_cell_side_angstrom": 10.884, "positions_angstrom": {"C": [[4.31, 5.9, 2.27], [6.78, 6.45, 3.48], [10.16, 4.61, 1.21], [6.46, 4.5, 9.53], [4.15, 8.13, 10.03], [4.45, 7.73, 0.51], [3.87, 7.07, 9.12], [2.51, 3.16, 0.33], [0.18, 2.02, 6.99], [9.93, 4.2, 7.38], [10.85, 0.2, 5.42], [4.09, 9.5, 9.66], [4.45, 10.15, 1.08], [0.17, 6.35, 6.9], [9.16, 2.29, 3.87], [0.44, 8.74, 6.19], [7.57, 7.14, 2.56], [8.53, 7.69, 2.0], [7.9, 4.73, 6.45], [0.04, 4.62, 3.62], [4.2, 10.59, 10.68], [0.96, 1.72, 9.26], [8.04, 10.87, 3.22], [8.46, 2.97, 1.44], [8.66, 3.68, 6.95], [8.71, 4.16, 10.17], [4.3, 6.33, 0.83], [0.43, 10.64, 7.76], [9.92, 5.58, 7.3], [0.47, 1.12, 8.01], [10.82, 8.54, 1.61], [10.78, 5.74, 0.78], [0.08, 3.77, 4.73], [0.92, 4.17, 5.92], [8.59, 6.04, 6.76], [8.26, 1.15, 4.23], [7.05, 4.9, 5.34], [1.34, 6.4, 4.77], [3.14, 1.93, 0.38], [2.3, 4.23, 10.13], [10.86, 10.65, 4.01], [3.17, 9.18, 5.97], [10.85, 7.79, 7.02], [0.94, 9.68, 1.54], [8.68, 9.62, 0.63], [7.44, 3.63, 9.84], [8.55, 6.78, 5.39], [9.23, 3.78, 0.47], [3.63, 7.41, 7.79], [9.12, 10.55, 10.61], [0.23, 10.17, 6.46], [10.25, 2.56, 4.75], [5.34, 5.89, 3.45], [7.2, 2.49, 1.12], [10.69, 1.57, 5.73], [10.13, 4.14, 2.57], [7.0, 2.29, 10.45], [5.1, 4.11, 9.91], [0.97, 5.68, 5.98], [0.81, 5.88, 3.58], [0.37, 3.51, 7.23], [3.82, 9.76, 8.31], [3.61, 8.76, 7.36], [4.01, 1.17, 10.39], [4.6, 8.77, 1.49], [9.42, 8.61, 1.39], [7.41, 6.09, 4.69], [9.16, 3.1, 2.71]], "H": [[10.14, 10.47, 10.25], [3.4, 6.63, 7.06], [3.7, 10.8, 8.02], [2.38, 9.91, 6.27], [6.69, 5.48, 9.11], [1.58, 1.03, 9.83], [8.42, 2.64, 6.84], [10.64, 6.05, 10.63], [0.49, 10.63, 1.26], [0.7, 9.94, 8.54], [3.73, 4.97, 2.34], [9.06, 5.05, 9.67], [9.48, 6.63, 4.84], [4.84, 6.41, 4.28], [8.0, 6.62, 7.49], [8.26, 9.88, 3.61], [8.67, 1.27, 8.44], [10.18, 8.08, 7.83], [5.2, 8.59, 2.38], [8.49, 0.77, 5.22], [1.95, 3.8, 5.76], [4.54, 2.56, 1.95], [1.91, 3.37, 1.21], [10.58, 0.58, 3.34], [5.14, 3.93, 0.12], [0.16, 2.09, 9.91], [4.57, 0.01, 1.86], [8.39, 7.86, 5.46], [7.62, 9.6, 0.85], [8.46, 0.17, 2.25], [1.75, 9.48, 0.82], [10.17, 9.83, 3.83], [1.41, 4.78, 10.45], [2.84, 1.38, 1.28]], "O": [[4.72, 3.41, 5.48], [3.76, 1.06, 6.0], [5.42, 2.08, 7.86], [5.47, 10.61, 4.57], [2.91, 10.8, 3.73], [3.06, 3.08, 7.56]], "Si": [[6.46, 0.7, 3.69], [3.03, 7.31, 2.07], [4.28, 2.42, 6.71], [3.79, 5.4, 10.09], [5.73, 4.12, 4.33], [5.2, 2.24, 9.53], [1.78, 3.28, 8.58], [3.9, 10.63, 5.04], [1.55, 9.9, 3.35], [5.91, 2.54, 2.5], [0.67, 6.87, 1.97], [1.78, 8.23, 4.97], [8.25, 1.05, 9.84]]}}, "density": {"method": "It's an input.", "g_per_cm3": 1.69}, "pressure": {"method": "The static pressure at that density, in r²SCAN+rVV10 by our DFT code.", "known_error": "It was within 1.5 GPa of VASP's in 19 films. It depends on the quench, and isn't a prediction of a deposited film's stress.", "gpa": -1.3}, "thermal_conductivity": {"method": "Calculated by the harmonic theory of Allen and Feldman, in r²SCAN+rVV10 without spin, by our plane-wave PAW DFT code. That relaxed the cell's atoms again at its volume, to 0.003 eV/Å, and found its force constants by perturbation theory, at 500 eV and the k-point (¼, ¼, ¼). They were interpolated to 4×4×4 wavevectors. The long-ranged forces of the Born charges are left out in this cell, where the filled and empty levels at that k-point, which may be a defect's, lie within 0.5 eV, and the levels there are smeared by 0.05 eV. A mode's diffusivity sums its couplings to the others by the heat flux, and we gave that sum's delta function a Gaussian's standard deviation of 2.2 meV, which is four spacings of the lower half of the modes. The modes have Bose–Einstein statistics, and the structure is frozen at every temperature. Anharmonicity, the long free paths of sound waves, any electrons' heat and a film's interfaces are left out.", "known_error": "It failed its check, and can read far too low. For 17 films of silicon nitride, silicon and carbon at room temperature, it gave a median 0.7 of the measured value, and 0.4 to 1.0 for eight in ten. It told them apart no better than one constant does. Hydrogenated silicon came out at a third of the measured value, and a bulk diamond-like carbon at under a tenth. Three carbon films read 0.8 to 1.5 at room temperature, and 0.4 to 0.9 at 100 K.", "at_300_k_w_per_m_k": 0.697, "along_x_y_and_z_at_300_k_w_per_m_k": [0.596, 0.983, 0.513], "by_temperature_w_per_m_k": {"100 K": 0.326, "150 K": 0.463, "200 K": 0.565, "250 K": 0.64, "300 K": 0.697, "400 K": 0.775, "500 K": 0.823, "600 K": 0.854}}, "notes_on_the_results": {"remarks": ["1 of the 6 melts ended with crystallites or stacked layers, and is left out."]}, "run_times": ["r²SCAN+rVV10 relaxation, perturbation theory and Allen–Feldman sums in our DFT code (121 atoms): 587 s on 16 vCPUs (AMD EPYC)."]}